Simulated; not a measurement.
{"formula": "YPdIn5", "space_group": "P4/mmm", "property": "orbital make-up of the electronic states", "method": {"name": "r²SCAN, with Löwdin's projections of the states", "program": "our DFT code", "known_error": "In our tests on 61 crystals, our DFT code and VASP agreed within 0.05 eV on a centre and 1 point on a share nine times in ten, but another choice of orbitals often changes a share by 10 to 60% of itself, and typically moves a centre by 0.1 eV, or by 0.3 for an early metal's d and 0.7 for a metal's p."}, "notes": ["Our DFT code projects the states on free atoms' orbitals, made orthogonal by Löwdin's method, and our own script averages over energy, so counts and shares are approximate.", "A shell's centre is the mean energy of the middle 80% of its filled states, over all its element's atoms, and its marks are the means around their 10% and 90% points. Its count includes its share of the bonds, so a formally empty shell has one too.", "Energies are from the Fermi level, and states are counted down to −12 eV, or −17 for Y 4d, In 5s and In 5p. A shell may have gaps between its marks, so its centre is a mean and needn't be a level. Weight in a distant band can pull a mark far out, and the centre too.", "Densities of states are of both spins, and are converged to about 5%, except beside narrow peaks and in dips. Those at the Fermi level are averaged over about 0.1 eV, so beside a steep edge they take in its tail.", "The rest of the states lies in shells that aren't named, such as most elements' outer s, or in no orbital, as between the atoms. Most metals' empty p shells aren't projected on, so their neighbours' counts and shares take in part of that weight.", "The d shell of Y is wide enough to take in part of the neighbours' states, so its weight in the filled states and at the Fermi level can be too high.", "These states are calculated without spin–orbit coupling, which would split In 5p."], "structure": {"cell": {"a": 4.693, "c": 7.416}, "sites": [["Y", "1a", 0, 0, 0], ["Pd", "1b", 0, 0, 0.5], ["In", "1c", 0.5, 0.5, 0], ["In", "4i", 0, 0.5, 0.2968]], "relaxed_in": "r²SCAN", "starting_structure": "a calculated one from the Open Quantum Materials Database"}, "values": {"filled_shells": {"Y 4d": {"electrons_per_atom": 2.4, "centre_eV": -2.53, "lower_mark_eV": -6.3, "upper_mark_eV": -0.5}, "Pd 4d": {"electrons_per_atom": 9.3, "centre_eV": -3.78, "lower_mark_eV": -5.0, "upper_mark_eV": -2.5}, "In 5s": {"electrons_per_atom": 1.1, "centre_eV": -5.9, "lower_mark_eV": -8.7, "upper_mark_eV": -1.9}, "In 5p": {"electrons_per_atom": 2.0, "centre_eV": -3.44, "lower_mark_eV": -7.5, "upper_mark_eV": -0.8}}, "states_at_the_fermi_level_per_eV_per_atom": 0.4, "mean_states_per_eV_per_atom_in_ranges_from_the_fermi_level": {"−1.5 to 0 eV": 0.34, "−0.3 to 0 eV": 0.34, "0 to 0.3 eV": 0.39, "0 to 1.5 eV": 0.44}, "shares_at_the_fermi_level_percent": {"In 5p": 49, "In 5s": 20, "Y 4d": 20, "Pd 4d": 8, "the rest": 4}, "states_at_the_fermi_level_per_eV_per_atom_of_its_element": {"Y 4d": 0.55, "Pd 4d": 0.22, "In 5s": 0.11, "In 5p": 0.27}}, "ground_state": {"method": "r²SCAN", "program": "our DFT code", "energy_above_hull_meV_per_atom": 9, "magnetic_order": "none"}, "notes_on_the_results": {"notes": ["Within 1.5 eV of the Fermi level the density of states, per eV and atom and averaged over about 0.1 eV, is highest (0.54) at +1.30 eV. Within 1.5 eV of the Fermi level it is lowest (0.28) at −0.35 eV."]}, "run_times": {"this_property": ["Our DFT code, r²SCAN single point with density of states (7 atoms, 320 k-points, 1,764-point k-mesh for the density of states): 41 s on 4 vCPUs (AMD EPYC)."]}}